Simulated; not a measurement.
{"formula": "CoMnCrO4", "space_group": "P4_122", "property": "effective masses", "method": {"name": "r²SCAN+U without spin–orbit coupling or phonons, as the bare bands' conductivity masses, averaged over each edge's carriers at 300 K", "program": "The DFT code and BoltzTraP2 26.3.1"}, "notes": ["A carrier's mass is the harmonic mean over directions.", "The distance to the next band is the least at one k-point, among the states within 0.1 eV of the edge.", "A density-of-states mass is that of one band with both spins which would hold as many carriers.", "The moments are held in their order, which a real crystal may have lost at 300 K. Another order, even of nearly the same energy, can halve or double a heavy mass.", "These masses can depend strongly on the U, and with the same U two codes differed by a quarter in one of our tests. Real carriers in such a crystal may hop as small polarons, which are left out.", "Coordinates of k are in the reciprocal axes of the conventional cell.", "The remaining notes are on the crystal's structure and ground state.", "In our tests on oxides, the gap in r²SCAN with a U missed measured ones by 0.5 eV on average, and was about as often too wide as too narrow.", "r²SCAN+U can choose the wrong magnetic order, or give one to a crystal that really has none."], "caution": "Some of these results are doubtful; see the notes after them.", "structure": {"cell": {"a": 5.831, "c": 8.71}, "sites": [["Co", "4c", 0.2479, 0.2479, 0.375], ["Mn", "4a", 0, 0.252, 0], ["Cr", "4b", 0.5, 0.2507, 0], ["O", "8d", 0.0291, 0.247, 0.7519], ["O", "8d", 0.2476, 0.4813, 0.9826]], "relaxed_in": "r²SCAN+U (U = 2.3 eV on Co, 1.7 eV on Mn and 1 eV on Cr)", "starting_structure": "a calculated one from the Open Quantum Materials Database"}, "values": {"electron_mass_mₑ": 0.77, "electron_masses_by_direction_mₑ": {"in the ab plane": 0.6, "along c": 1.6}, "electron_density_of_states_mass_mₑ": 0.51, "effective_density_of_conduction_states_at_300_K_per_cm3": 9e+18, "conduction_bottom_at": "M", "distance_to_the_next_conduction_band_of_its_spin_eV": 0.17, "distance_to_the_conduction_bottom_of_the_other_spin_eV": 1.71, "hole_mass_mₑ": 5.6, "hole_masses_by_direction_mₑ": {"in the ab plane": 9.5, "along c": 3.1}, "hole_density_of_states_mass_mₑ": 6.9, "effective_density_of_valence_states_at_300_K_per_cm3": 4.5e+20, "valence_top_at": "near k = (0.29, 0, 0)", "distance_to_the_next_valence_band_of_its_spin_eV": 0.13, "distance_to_the_valence_top_of_the_other_spin_eV": 1.59}, "ground_state": {"method": "r²SCAN+U", "program": "dft", "energy_above_hull_meV_per_atom": 18, "magnetic_order": "ferrimagnetic"}, "notes_on_the_results": {"notes": ["The gap of these bands, 0.30 eV, is well under HSE06's, 1.66, but HSE06 can overstate the gaps of such compounds, so either may be the nearer.", "The real crystal may be a metal, without these band edges."], "on_the_method": {"known_error": "We have no test on magnets or on bands as narrow as its holes', whose masses depend strongly on the functional and the U, and whose real carriers often hop as small polarons."}}, "run_times": {"this_property": ["r²SCAN+U single point with band energies, 7 runs (28 atoms, 150 k-points, spin-polarised): from 27 s (bands at 1 k-point) to 3.0 min (bands at 320 k-points) on 16 vCPUs (AMD EPYC), summing to 13 min.", "BoltzTraP2, band interpolation and Boltzmann transport (28 atoms, 8 bands, 676 irreducible k-points): 27 s on 4 vCPUs (AMD EPYC).", "Together these used 3.5 vCPU-hours."]}}